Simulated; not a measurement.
{"formula": "La4SnGeO", "space_group": "Cmcm", "property": "orbital make-up of the electronic states", "method": {"name": "r²SCAN, with Löwdin's projections of the states", "program": "our DFT code", "known_error": "In our tests on 61 crystals, our DFT code and VASP agreed within 0.05 eV on a centre and 1 point on a share nine times in ten, but another choice of orbitals often changes a share by 10 to 60% of itself, and typically moves a centre by 0.1 eV, or by 0.3 for an early metal's d and 0.7 for a metal's p."}, "notes": ["Our DFT code projects the states on free atoms' orbitals, made orthogonal by Löwdin's method, and our own script averages over energy, so counts and shares are approximate.", "A shell's centre is the mean energy of the middle 80% of its filled states, over all its element's atoms, and its marks are the means around their 10% and 90% points. Its count includes its share of the bonds, so a formally empty shell has one too.", "What a shell has below the lowest energy that is counted, as in the 2s bands of N, O and F, is left out, so its count can be short.", "Energies are from the Fermi level, and states are counted down to −12 eV, or −17 for Sn 5s and Ge 4s. A shell may have gaps between its marks, so its centre is a mean and needn't be a level. Weight in a distant band can pull a mark far out, and the centre too.", "Densities of states are of both spins, and are converged to about 5%, except beside narrow peaks and in dips. Those at the Fermi level are averaged over about 0.1 eV, so beside a steep edge they take in its tail.", "The rest of the states lies in shells that aren't named, such as most elements' outer s, or in no orbital, as between the atoms. Most metals' empty p shells aren't projected on, so their neighbours' counts and shares take in part of that weight.", "The d shell of La is wide enough to take in part of the neighbours' states, so its weight in the filled states and at the Fermi level can be too high.", "The f shell of La is empty in the free atom, so its count is mixed in from other states, and its weight in the filled states and at the Fermi level depends much on the projection.", "These states are calculated without spin–orbit coupling, which would split Sn 5p.", "The remaining notes are on the crystal's structure and ground state.", "r²SCAN can give a metal moments that are too large, or that the real one lacks, and can choose the wrong order."], "structure": {"cell": {"a": 6.733, "b": 17.647, "c": 6.767}, "sites": [["La", "4c", 0, 0.0611, 0.25], ["La", "4c", 0, 0.4235, 0.25], ["La", "8d", 0.25, 0.25, 0], ["Sn", "4c", 0, 0.6114, 0.25], ["Ge", "4c", 0, 0.8821, 0.25], ["O", "4c", 0, 0.2862, 0.25]], "relaxed_in": "r²SCAN", "starting_structure": "a calculated one from the Alexandria database"}, "values": {"filled_shells": {"La 5d": {"electrons_per_atom": 1.9, "centre_eV": -2.02, "lower_mark_eV": -6.4, "upper_mark_eV": -0.2}, "La 4f": {"electrons_per_atom": 0.2, "centre_eV": -2.0, "lower_mark_eV": -5.5, "upper_mark_eV": -0.2}, "Sn 5s": {"electrons_per_atom": 1.4, "centre_eV": -7.01, "lower_mark_eV": -7.3, "upper_mark_eV": -6.2}, "Sn 5p": {"electrons_per_atom": 3.1, "centre_eV": -1.59, "lower_mark_eV": -2.5, "upper_mark_eV": -0.8}, "Ge 4s": {"electrons_per_atom": 1.4, "centre_eV": -7.74, "lower_mark_eV": -8.0, "upper_mark_eV": -7.3}, "Ge 4p": {"electrons_per_atom": 3.1, "centre_eV": -1.57, "lower_mark_eV": -2.5, "upper_mark_eV": -0.9}, "O 2p": {"electrons_per_atom": 4.7, "centre_eV": -5.25, "lower_mark_eV": -6.0, "upper_mark_eV": -4.4}}, "states_at_the_fermi_level_per_eV_per_atom": 0.74, "mean_states_per_eV_per_atom_in_ranges_from_the_fermi_level": {"−1.5 to 0 eV": 0.7, "−0.3 to 0 eV": 0.65, "0 to 0.3 eV": 0.7, "0 to 1.5 eV": 1.05}, "shares_at_the_fermi_level_percent": {"La 5d": 76, "La 4f": 8, "Ge 4p": 5, "Sn 5p": 4, "O 2p": 1, "the rest": 5}, "states_at_the_fermi_level_per_eV_per_atom_of_its_element": {"La 5d": 0.98, "La 4f": 0.1, "Sn 5s": 0.008, "Sn 5p": 0.2, "Ge 4s": 0.012, "Ge 4p": 0.26, "O 2p": 0.068}}, "ground_state": {"method": "r²SCAN", "program": "our DFT code", "energy_above_hull_meV_per_atom": 74, "magnetic_order": "ferromagnetic"}, "notes_on_the_results": {"notes": ["Within 1.5 eV of the Fermi level the density of states, per eV and atom and averaged over about 0.1 eV, is highest (2.55) at the upper end of that range. Within 1.5 eV of the Fermi level it is lowest (0.21) at −0.60 eV."]}, "run_times": {"this_property": ["Our DFT code, r²SCAN single point with density of states (14 atoms, 6×6×6 k-mesh, 1,210-point k-mesh for the density of states, spin-polarised): 2.4 min on 16 vCPUs (AMD EPYC)."]}}